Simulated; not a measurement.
{"title": "A matched pair for the selective deposition of HfO₂: HfCp(NMe₂)₃, with EtOH as the inhibitor, on W(110) and on SiO₂", "precursor": "HfCp(NMe₂)₃ [(cyclopentadienyl)tris(dimethylamido)hafnium]", "inhibitor": "EtOH [ethanol]", "co-reactant": "H₂O [water]", "series": ["Selective deposition: each precursor, after EtOH [ethanol], on two surfaces. The first is bare W(110), and the second is amorphous SiO₂ with 4.1 OH per nm²", "Selective deposition: HfCp(NMe₂)₃ [(cyclopentadienyl)tris(dimethylamido)hafnium], after each inhibitor, on two surfaces. The first is bare W(110), and the second is amorphous SiO₂ with 4.1 OH per nm²"], "method": "Plane-wave PAW DFT, on periodic slabs. Learned potentials quenched any glass and proposed the poses and paths, and r²SCAN+rVV10 refined the lowest, so it gives the structures, bond lengths and charges. The other functionals' energies are single points on those structures, with hybrids only where the slab has a gap. A lower pose or path may exist, and only a few sorts of first reaction were searched. On a layer those were up to three sorts at what is left of the surface, and one attack on the inhibitor.", "known_errors": "Such calculations failed our test of whether they predict a measured selectivity. A kinetic rule, which we fixed beforehand, turned their energies into a call of growth on one surface, on the other, or with no selectivity. It was right for 22 of 50 published cases (44%), where always saying “no selectivity” is right for 25. Of the 25 selective cases it got 6 and had 3 backwards, and it called 9 of the other 25 selective. Where all the functionals agreed it was right for 19 of 38. On 24 further cases it got 11, as does that same guess. This tests the slabs, the energies and that rule together, and says nothing of any one energy's accuracy. The simpler comparisons of rates that are given here weren't tested themselves, and neither they nor the methods' agreement should be read as a forecast of whether or where a film grows. Each surface is one small, ideal patch, which is taken to stay as it is. A rate is that of the most reactive site that was found, however scarce, so a face with few such sites can seem as reactive as one with many. Steps, grain boundaries, dirt, later reactions, the precursor's decomposition in the gas and the growth of nuclei are left out, so a ratio of first steps' rates isn't a film's selectivity. This method's transition states missed our check against measurements: r²SCAN+rVV10 put 18 of 19, mostly of small molecules on silicon and metals, lower against the gas than experiments do, and was off by 0.38 eV on average (76% of their mean size, or 3.7 decades in a rate at 250 °C), and rev-vdW-DF2 by 0.30 eV (59%). A second check judged r²SCAN+rVV10's mean errors by pass marks that we fixed beforehand. Its measurements are mostly of small molecules, and its desorptions mostly of weakly bound ones, near 200 K. The 55 free-energy barriers to desorption from metals were 22% off, mostly too high, which passes, but is no better than guessing one value for all (rev-vdW-DF2 was 30% off, mostly too low, and misses). Without Au and Ag r²SCAN+rVV10's error is 32%, which would miss. The 31 on bare oxides and graphite were 18% off, which passes (rev-vdW-DF2 was 29% off, and misses). The 20 prefactors of desorption were 1.5 decades off, mostly too high, which only just passes, but is no better than guessing one value for all. The 16 free-energy barriers to a first reaction on metals were 26% off, mostly too low, which misses (rev-vdW-DF2 was 26% off, mostly too low, and misses). The 14 free-energy barriers to a layer's decomposition on metals were 51% off, mostly too high, which misses, and is no better than guessing one value for all (rev-vdW-DF2 was 50% off, and misses). The worst was four times too high, in a perfect layer that left its fragments no free site, and 3 more layers gave no value. The 10 chances that a precursor reacts at a collision were 4.2 decades off, too high in 8, which misses, and is no better than guessing one value for all (rev-vdW-DF2 was 4.0 decades off, too high in 8, and misses). About half of those references are our estimates from the dose that saturates a face, whereas the calculation is for its best site. The 12 chances that H₂ or CH₄ reacts at a collision with a metal were 1.6 decades off, too high in 12, which passes (rev-vdW-DF2 was 1.0 decades off, too high in 10, and passes). The 43 full layers' densities were 27% off, which misses. On metals the outcome was right for 42 of 43 molecules that react on heating, and 18 of 27 that leave whole, which misses. Another 5 of its slowest cases hadn't ended. No rate was checked for a precursor of Mo, Ru or Hf, on a native oxide, or for any precursor on a layer. The SiO₂ slab isn't in its lowest form. The values here count from the slab as it was prepared, unless they say otherwise.", "definitions": "Energies are electronic ones, in eV, with no zero-point term. A binding energy, a top and a reaction energy count from the surface and the molecule apart, and are negative where they lie lower. A reaction's top is its highest saddle, or what stands in for one, and its products may lie higher still. Its barrier is that top above the whole molecule's bound state, as it's given. No barrier was searched between that state and the gas or a path's start, so the desorption barrier is taken as the binding's size. A reaction's values are those of the site where its path was followed, and its product may lie lower at another. A table of the fastest reaction's rates takes each method's own fastest at each temperature. But on a layer each reaction's way in from the gas was followed too, and gives the top where it's the harder step. A layer's loss counts from the intact layer, with any co-reactant apart. It's that of one of the better-held molecules, so a weaker one may go sooner, and the last ones later. A method that has no value for it is given r²SCAN+rVV10's in the fates. Those and the uptakes are a freshly dosed layer's, before any co-reactant. A star marks what is bound to the surface, and ·H a molecule or ligand that has taken up a hydrogen.", "rates": {"about": "Rates are by transition-state theory, from each named method's energies on r²SCAN+rVV10's structures, with a value for each temperature. The spread is the range of the methods' logarithms. rev-vdW-DF2 and optB88-vdW are close kin, so their agreement shows little. Gases are ideal, with their translation, rigid rotation, symmetry number and spin. Calculated vibrations are r²SCAN+rVV10's harmonic ones, of the whole molecule and of the surface's light atoms that it engages. A small imaginary one counts as real, and any under 50 cm⁻¹ is raised to that. Estimated vibrations come from a rule of ours, which turns a gas's rigid motions into soft vibrations and is fitted to calculated ones, so their prefactors are only typical ones. On 919 calculated states, most of them outside that fit, it misses the free energy's thermal part by 12% on average (about 13-fold in a rate at 280 °C), and by far more with bulky ligands, so it's shifted to match a like calculated state where there is one. For a bulky precursor that is bonded or reacting on an insulator's layer, that shift instead comes from fits of ours to how tightly its structure is held, made on about 4,000 calculated states. With each face left out in turn, they miss those states' thermal part by 5% on average (about threefold in a rate at 250 °C). They're less sure in the most crowded states, and at a top that is no saddle. On a conductor's layer the same fits are used, and are less sure, since they were made on insulators. They're corrected there by half of their mean miss on the clean face, for that precursor or else for others. Every site is taken to cover 0.2 nm², to match the calculated one, to ignore its neighbours and to trap each molecule that strikes it while it's empty. Desorption follows from that by detailed balance. “At once” marks a constant over kT/h, about 10¹³ s⁻¹, where this theory fails and no spread is given. A reaction's rate is how fast an unreacted site is converted for good, if that were its only reaction. A product can fall back until its by-product leaves, or until a further step uses it up, which is assumed to take a second. Only the time that a site spends unreacted is counted, so a rate can exceed that step's. A layer's group that leaves as a molecule counts as lost only once it's in the gas. An H atom that splits off an arriving molecule on a metal is assumed not to return. The rate includes the wait for a molecule, so it can't exceed the collisions, and methods that all reach that limit may still differ on the barrier. Tunnelling, other conformers and a weakly bound molecule's free gliding are left out, so the spread isn't the whole error. These are single steps on an ideal face, and not rates of growth.", "celsius": [150, 250, 350], "pressures_Pa": {"precursor": 10, "inhibitor": 100, "co-reactant": 100}}, "surfaces": {"W(110)": {"is": "bare W(110)", "work_function_eV": {"r²SCAN+rVV10": 4.99}}, "SiO₂": {"is": "amorphous SiO₂ with 4.1 OH per nm²", "note": "This is one patch of 1.5 nm² of one glass, whose sites differ from each other and from other patches'. It has strained small rings, and hollows about 5 Å deep.", "slab's_band_edges_from_the_vacuum_eV": {"r²SCAN+rVV10": {"highest_filled": -8.15, "lowest_empty": -1.93}, "HSE06-D3(BJ)": {"highest_filled": -9.09, "lowest_empty": -1.75}}}}, "precursor_on_the_clean_surfaces": {"W(110)": {"cell": "1.13 nm², 64 atoms before the gas, 3×3 k-points and 510 eV", "doubts": ["Some of these results are doubtful; see the notes after them."], "whole_molecule": {"held_by": "3 bonds between its Hf and the face's W, 7 bonds between its C and the face's W and 2 bonds between its N and the face's W", "shortest_distances_Å": {"its Hf to the face's W": 2.91, "its C to the face's W": 2.22, "its N to the face's W": 2.3}, "its_most_stretched_bond": "Hf–C, by 90%", "bader_charge_of_the_bound_molecule_e": -1.34, "binding_energy_eV": {"r²SCAN+rVV10": -4.46, "rev-vdW-DF2": -3.85, "optB88-vdW": -3.6, "spread": "0.86 eV (19%)"}, "vibrations": "calculated", "desorption": {"log10_prefactor_per_second_at_250_C": 22.3, "log10_rate_constant_per_second": {"r²SCAN+rVV10": [-31.5, -21.2, -14.2], "rev-vdW-DF2": [-24.2, -15.3, -9.3], "optB88-vdW": [-21.2, -12.9, -7.2], "spread": [10.3, 8.3, 7.0]}}}, "fastest_reaction_by_r²SCAN+rVV10_at_250_C": {"equation": "HfCp(NMe₂)₃ → C₁₁H₂₂HfN₃* + H*, by C–H scission", "doubts": ["Its top is the highest structure on the lowest way through all that DFT's search calculated, and may be no true saddle.", "Some of these results are doubtful; see the notes after them."], "sort": "scission of one of its C–H bonds", "lengths_at_its_top_Å": {"C–H, parting": 1.48}, "bader_charge_of_the_gas's_atoms_at_its_end_e": -2.16, "barrier_eV": {"r²SCAN+rVV10": 0.51, "rev-vdW-DF2": 0.52, "optB88-vdW": 0.62, "spread": "0.11 eV (22%)"}, "vibrations": "calculated", "log10_prefactor_per_second_at_250_C": 12.9, "notes_on_the_results": {"doubts": ["An approximate top stands in for its transition state, so its rate is rough.", "On its path the molecule comes near its periodic image, so the values include that contact."]}}, "log10_rate_of_the_fastest_reaction_per_site_per_second": {"r²SCAN+rVV10": [4.1, 4.1, 4.0], "rev-vdW-DF2": [4.1, 4.1, 4.0], "optB88-vdW": [4.1, 4.1, 4.0], "spread": [0.0, 0.0, 0.0]}, "other_reactions": [{"equation": "HfCp(NMe₂)₃ → Hf(C₅H₅)(NMe₂)₂* + NMe₂*", "doubts": ["Some of these results are doubtful; see the notes after them."], "notes_on_the_results": {"doubts": ["On its path the molecule comes near its periodic image, so the values include that contact.", "Its reaction energy is that of a lower form of the product, to which no way was calculated."]}}, {"equation": "HfCp(NMe₂)₃ → Hf(NMe₂)₃* + C₅H₅*", "no_result": "DFT followed it, but its top, its product or its rate was unsound, so its values are left out. As calculated it wasn't clearly faster than those that are given, though it might be."}], "notes_on_the_results": {"doubts": ["The bound molecule comes within 2.2 Å of its periodic image, so its energy includes that contact.", "The bound molecule has a bond far longer than in the gas (Hf–C, by 90%), so it's only loosely called whole. Its binding, and the barriers that count from it, are those of a molecule that has already opened or partly come apart."]}}, "SiO₂": {"cell": "1.45 nm², 101 atoms before the gas, 1×1 k-points and 540 eV", "doubts": ["Some of these results are doubtful; see the notes after them."], "whole_molecule": {"held_by": "1 hydrogen bond between its N and the face's H", "shortest_distances_Å": {"its N to the face's H": 1.6}, "its_most_stretched_bond": "Hf–N, by 5%", "bader_charge_of_the_bound_molecule_e": 0.15, "binding_energy_eV": {"r²SCAN+rVV10": -1.3, "rev-vdW-DF2": -1.15, "optB88-vdW": -1.51, "HSE06-D3(BJ)": -1.37, "ωB97M-V": -1.32, "spread": "0.36 eV (28%)"}, "vibrations": "calculated", "desorption": {"log10_prefactor_per_second_at_250_C": 20.6, "log10_rate_constant_per_second": {"r²SCAN+rVV10": [6.2, 9.0, 10.9], "rev-vdW-DF2": [8.0, 10.4, 12.0], "optB88-vdW": [3.7, 6.9, 9.1], "HSE06-D3(BJ)": [5.4, 8.3, 10.3], "ωB97M-V": [6.0, 8.8, 10.7], "spread": [4.3, 3.5, 2.9]}}}, "fastest_reaction_by_r²SCAN+rVV10_at_250_C": {"equation": "O–H* + HfCp(NMe₂)₃ → O–Hf(C₅H₅)(NMe₂)₂* + HNMe₂", "sort": "exchange of its NMe₂ with the face's O–H", "lengths_at_its_top_Å": {"O–H, parting": 1.85, "H–N, forming": 1.02, "Hf–O, forming": 2.92}, "barrier_eV": "Its top lies below the bound state that is given.", "reaction_energy_with_the_by_product_in_the_gas_eV": {"r²SCAN+rVV10": -1.74, "rev-vdW-DF2": -1.66, "optB88-vdW": -1.95, "HSE06-D3(BJ)": -1.9, "ωB97M-V": -1.85, "spread": "0.29 eV (17%)"}, "desorption_barrier_of_the_by_product_eV": {"r²SCAN+rVV10": 0.58, "rev-vdW-DF2": 0.46, "optB88-vdW": 0.57, "HSE06-D3(BJ)": 0.44, "ωB97M-V": 0.62, "spread": "0.18 eV (31%)"}, "vibrations": "calculated"}, "log10_rate_of_the_fastest_reaction_per_site_per_second": {"r²SCAN+rVV10": [4.1, 4.1, 4.0], "rev-vdW-DF2": [4.1, 4.1, 4.0], "optB88-vdW": [4.1, 4.1, 4.0], "HSE06-D3(BJ)": [4.1, 4.1, 4.0], "ωB97M-V": [4.1, 4.1, 4.0], "spread": [0.0, 0.0, 0.0]}, "other_reactions": [{"equation": "O–H* + HfCp(NMe₂)₃ → O–Hf(NMe₂)₃* + CpH", "doubts": ["Some of these results are doubtful; see the notes after them."], "r²SCAN+rVV10": {"reaction_energy_with_the_by_product_in_the_gas_eV": -0.67}, "notes_on_the_results": {"doubts": ["Another proposed path, which might be lower, came to nothing in DFT."]}}], "notes_on_the_results": {"doubts": ["One of its paths starts from a minimum at about -1.8 eV in r²SCAN+rVV10, which lies below the bound molecule but wasn't counted as whole. A molecule that settles there is held more firmly, and may face higher barriers, than is given."]}}}, "inhibitor_on_the_clean_surfaces": {"W(110)": {"cell": "1.13 nm², 64 atoms before the gas, 3×3 k-points and 540 eV", "whole_molecule": {"held_by": "1 bond between its O and the face's W", "shortest_distances_Å": {"its O to the face's W": 2.19}, "bader_charge_of_the_bound_molecule_e": 0.0, "binding_energy_eV": {"r²SCAN+rVV10": -1.14, "rev-vdW-DF2": -0.96, "optB88-vdW": -1.0, "spread": "0.18 eV (16%)"}, "vibrations": "calculated", "desorption": {"log10_prefactor_per_second_at_250_C": 16.3, "log10_rate_constant_per_second": {"r²SCAN+rVV10": [4.0, 6.3, 7.9], "rev-vdW-DF2": [6.1, 8.0, 9.4], "optB88-vdW": [5.6, 7.7, 9.1], "spread": [2.1, 1.7, 1.5]}}}, "fastest_reaction_by_r²SCAN+rVV10_at_250_C": {"equation": "EtOH → OEt* + H*, by O–H scission", "sort": "scission of its O–H bond", "lengths_at_its_top_Å": {"O–H, parting": 1.18}, "bader_charge_of_the_gas's_atoms_at_its_end_e": -1.14, "barrier_eV": {"r²SCAN+rVV10": 0.31, "rev-vdW-DF2": 0.32, "optB88-vdW": 0.37, "spread": "0.06 eV (19%)"}, "vibrations": "calculated", "log10_prefactor_per_second_at_250_C": 12.6}, "log10_rate_of_the_fastest_reaction_per_site_per_second": {"r²SCAN+rVV10": [5.6, 5.5, 5.5], "rev-vdW-DF2": [5.6, 5.5, 5.5], "optB88-vdW": [5.6, 5.5, 5.5], "spread": [0.0, 0.0, 0.0]}, "other_reactions": [{"equation": "EtOH → C₂H₅O* + H*, by C–H scission", "doubts": ["Some of these results are doubtful; see the notes after them."], "notes_on_the_results": {"doubts": ["Its reaction energy is that of a lower form of the product, to which no way was calculated."]}}]}, "SiO₂": {"cell": "1.45 nm², 101 atoms before the gas, 1×1 k-points and 540 eV", "whole_molecule": {"held_by": "1 hydrogen bond between its O and the face's H and 1 hydrogen bond between its H and the face's O", "shortest_distances_Å": {"its O to the face's H": 1.59, "its H to the face's O": 1.91}, "bader_charge_of_the_bound_molecule_e": 0.04, "binding_energy_eV": {"r²SCAN+rVV10": -1.0, "rev-vdW-DF2": -0.98, "optB88-vdW": -1.11, "HSE06-D3(BJ)": -1.01, "ωB97M-V": -0.96, "spread": "0.15 eV (15%)"}, "vibrations": "calculated", "desorption": {"log10_rate_constant_per_second": {"r²SCAN+rVV10": [6.3, 8.3, 9.7], "rev-vdW-DF2": [6.5, 8.5, 9.9], "optB88-vdW": [5.0, 7.3, 8.8], "HSE06-D3(BJ)": [6.1, 8.2, 9.6], "ωB97M-V": [6.7, 8.7, 10.0], "spread": [1.7, 1.4, 1.2]}}}, "fastest_reaction_by_r²SCAN+rVV10_at_250_C": {"equation": "OH* + EtOH → OEt* + H₂O", "doubts": ["Some of these results are doubtful; see the notes after them."], "sort": "condensation of its O–H with the face's O–H group", "lengths_at_its_top_Å": {"O–H, parting": 1.16, "Si–O, forming": 1.79, "H–O, forming": 1.18}, "barrier_eV": {"r²SCAN+rVV10": 1.32, "rev-vdW-DF2": 1.33, "optB88-vdW": 1.42, "HSE06-D3(BJ)": 1.5, "ωB97M-V": 1.47, "spread": "0.18 eV (14%)"}, "reaction_energy_with_the_by_product_in_the_gas_eV": {"r²SCAN+rVV10": -0.16, "rev-vdW-DF2": -0.16, "optB88-vdW": -0.21, "HSE06-D3(BJ)": -0.16, "ωB97M-V": -0.19, "spread": "0.05 eV (31%)"}, "desorption_barrier_of_the_by_product_eV": "The products lie under 0.1 eV higher apart than where the path ended, which may be a strained state.", "vibrations": "calculated", "log10_prefactor_per_second_at_250_C": 11.5, "notes_on_the_results": {"doubts": ["A stretch of its way has no located saddle, and a higher one may lie there.", "One of its bonds parts where no saddle was located, so its saddle is that of another stage."]}}, "log10_rate_of_the_fastest_reaction_per_site_per_second": {"r²SCAN+rVV10": [-3.2, -2.5, -2.2], "rev-vdW-DF2": [-3.6, -2.9, -2.5], "optB88-vdW": [-3.5, -2.5, -2.1], "HSE06-D3(BJ)": [-4.0, -4.3, -3.6], "ωB97M-V": [-4.3, -4.2, -3.7], "spread": [1.1, 1.8, 1.6]}, "other_reactions": [{"equation": "EtOH → OEt* + H*, by O–H scission, opening one of the face's Si–O bonds", "notes_on_the_results": {"doubts": ["At 250 °C its product mostly falls back.", "A path with a saddle 0.37 eV lower was passed over, for its poorer product or its other stages."]}}]}}, "inhibitor_layers": {"W(110)": {"form": "a layer of C₂H₅O from EtOH, held by O–W bonds (EtOH → C₂H₅O* + ½ H₂)", "molecules_in_the_cell": 10, "molecules_per_nm2": 6.7, "height_Å": 4.8, "bonds_to_the_face": {"O–W": {"for_each_molecule": 2.0, "mean_Å": 2.15}}, "share_of_the_face_hidden_from_above": 0.98, "widest_opening_from_above_Å": 0.6, "widest_opening_with_one_missing_Å": 1.3, "energy_of_adding_the_first_eV": {"r²SCAN+rVV10": -1.84, "rev-vdW-DF2": -1.68, "optB88-vdW": -1.75, "spread": "0.16 eV (9%)"}, "loss_by_heat": {"equation": "C₂H₅O* → C₂H₅* + O*", "doubts": ["Some of these results are doubtful; see the notes after them."], "top_eV": {"r²SCAN+rVV10": 0.79, "rev-vdW-DF2": 0.81, "optB88-vdW": 0.82, "spread": "0.03 eV (4%)"}, "reaction_energy_eV": {"r²SCAN+rVV10": -1.39, "rev-vdW-DF2": -1.13, "optB88-vdW": -1.13, "spread": "0.26 eV (19%)"}, "vibrations": "calculated and estimated", "log10_rate_of_crossing_its_top_per_molecule_per_second": {"r²SCAN+rVV10": [4.7, 6.3, 7.5], "rev-vdW-DF2": [4.4, 6.1, 7.3], "optB88-vdW": [4.2, 6.0, 7.2], "spread": [0.5, 0.3, 0.3]}, "notes_on_the_results": {"doubts": ["In C₂H₅O* → C₂H₅* + O* nothing was followed to the gas. Its products lie where the path ended, which may be far above their lowest places. So the molecule may decompose nearly as fast as it crosses that top.", "A path with a saddle 0.19 eV lower was passed over, for its poorer product or its other stages.", "The layer is crowded, in that its weakest molecule gains 1.1 eV less than a lone one in r²SCAN+rVV10. Any one molecule's loss can relieve that, so a fast loss may only thin the layer."]}}, "loss_by_H₂O": {"equation": "C₂H₅O* + H₂O → EtOH + OH*", "doubts": ["Some of these results are doubtful; see the notes after them."], "top_eV": {"r²SCAN+rVV10": -0.53, "rev-vdW-DF2": -0.34, "optB88-vdW": -0.36, "spread": "0.19 eV (36%)"}, "reaction_energy_with_the_by_product_in_the_gas_eV": {"r²SCAN+rVV10": -0.55, "rev-vdW-DF2": -0.47, "optB88-vdW": -0.39, "spread": "0.16 eV (29%)"}, "vibrations": "calculated", "log10_rate_per_molecule_per_second": {"r²SCAN+rVV10": [5.8, 5.6, 5.3], "rev-vdW-DF2": [5.2, 4.6, 4.0], "optB88-vdW": [5.4, 4.7, 4.2], "spread": [0.6, 1.0, 1.3]}, "notes_on_the_results": {"doubts": ["This is of H₂O's binding. The face has rearranged under the bound molecule, in that 1 of its W–O bonds parted. The binding includes that, and no barrier to it was searched for.", "The layer is crowded, in that its weakest molecule gains 1.1 eV less than a lone one in r²SCAN+rVV10. Any one molecule's loss can relieve that, so a fast loss may only thin the layer."]}}}, "SiO₂": {"form": "a layer of C₂H₅O from EtOH, held by O–Si bonds, in place of some of the face's OH (EtOH + OH* → C₂H₅O* + H₂O)", "molecules_in_the_cell": 5, "molecules_per_nm2": 3.4, "height_Å": 2.1, "bonds_to_the_face": {"O–Si": {"for_each_molecule": 1.0, "mean_Å": 1.61}}, "hydrogen_bonds": {"the face's O–H to its O": {"for_each_molecule": 0.2, "mean_Å": 2.04}}, "share_of_the_face_hidden_from_above": 0.62, "widest_opening_from_above_Å": 4.2, "widest_opening_with_one_missing_Å": 4.8, "face's_protons_left_in_the_cell": {"O–H": 1}, "energy_of_adding_the_first_eV": {"r²SCAN+rVV10": -0.2, "rev-vdW-DF2": -0.21, "optB88-vdW": -0.29, "HSE06-D3(BJ)": -0.23, "ωB97M-V": -0.24, "spread": "0.09 eV (45%)"}, "loss_by_heat": {"equation": "C₂H₅O* + H* → EtOH", "doubts": ["Some of these results are doubtful; see the notes after them."], "top_eV": {"rev-vdW-DF2": 1.51, "optB88-vdW": 1.58, "HSE06-D3(BJ)": 1.62, "ωB97M-V": 1.69}, "reaction_energy_with_the_by_product_in_the_gas_eV": {"r²SCAN+rVV10": 2.22, "rev-vdW-DF2": 2.04, "optB88-vdW": 2.22, "HSE06-D3(BJ)": 2.13, "ωB97M-V": 2.23, "spread": "0.19 eV (9%)"}, "vibrations": "calculated", "log10_rate_per_molecule_per_second": {"r²SCAN+rVV10": [-8.2, -3.4, -0.4], "rev-vdW-DF2": [-6.0, -1.8, 0.8], "optB88-vdW": [-8.2, -3.4, -0.2], "HSE06-D3(BJ)": [-7.1, -2.7, 0.0], "ωB97M-V": [-8.3, -3.6, -0.7], "spread": [2.3, 1.8, 1.5]}, "notes_on_the_results": {"doubts": ["Another proposed path, which might be lower, came to nothing in DFT.", "The step C₂H₅O* + H* → EtOH uses up a cell's 1 remaining acidic H, so by itself it can take at most 1 of its 5 molecules, and only thins the layer."]}}, "loss_by_H₂O": {"equation": "C₂H₅O* + H₂O → EtOH + OH*", "doubts": ["Some of these results are doubtful; see the notes after them."], "top_eV": {"r²SCAN+rVV10": 0.95, "rev-vdW-DF2": 0.96, "optB88-vdW": 0.94, "HSE06-D3(BJ)": 1.08, "ωB97M-V": 1.06, "spread": "0.14 eV (15%)"}, "reaction_energy_with_the_by_product_in_the_gas_eV": {"r²SCAN+rVV10": 0.12, "rev-vdW-DF2": 0.15, "optB88-vdW": 0.23, "HSE06-D3(BJ)": 0.16, "ωB97M-V": 0.18, "spread": "0.11 eV (92%)"}, "vibrations": "calculated", "log10_rate_per_molecule_per_second": {"r²SCAN+rVV10": [-9.5, -7.3, -5.9], "rev-vdW-DF2": [-9.6, -7.4, -5.9], "optB88-vdW": [-9.4, -7.3, -5.8], "HSE06-D3(BJ)": [-11.0, -8.6, -6.9], "ωB97M-V": [-10.9, -8.4, -6.8], "spread": [1.6, 1.3, 1.1]}, "notes_on_the_results": {"doubts": ["Another proposed path, which might be lower, came to nothing in DFT."]}}, "notes_on_the_results": {"doubts": ["By r²SCAN+rVV10 this form wouldn't be taken up in 100 s at 100 Pa and then stay for a second, between 100 and 300 °C, so the layer may not form."]}}}, "precursor_on_a_full_layer": {"W(110)": {"note": "These take the layer as given, though r²SCAN+rVV10 doesn't show it to stay at 150 or 250 or 350 °C.", "cell": "1.48 nm², with 164 atoms in the slab and its layer, 2×2 k-points and a cutoff of 540 eV", "not_searched": ["The clean face's reaction HfCp(NMe₂)₃ → Hf(NMe₂)₃* + C₅H₅* wasn't searched here."], "whole_molecule": {"held_by": "no bond or hydrogen bond, going by distances", "shortest_distances_Å": {"its Hf to an inhibitor's H": 3.42}, "height_of_its_Hf_above_the_undisturbed_layer's_highest_heavy_atom_Å": 3.4, "bader_charge_of_the_bound_molecule_e": 0.01, "binding_energy_eV": {"r²SCAN+rVV10": -0.77, "rev-vdW-DF2": -0.66, "optB88-vdW": -0.97, "spread": "0.31 eV (40%)"}, "vibrations": "estimated", "desorption": {"log10_prefactor_per_second_at_250_C": 19.1, "log10_rate_constant_per_second": {"r²SCAN+rVV10": [11.3, 12.8, "at once"], "rev-vdW-DF2": [12.5, "at once", "at once"], "optB88-vdW": [8.9, 10.9, 12.2], "spread": [3.6, null, null]}}}, "fastest_reaction_by_r²SCAN+rVV10_at_250_C": {"equation": "HfCp(NMe₂)₃ → C₁₁H₂₂HfN₃* + H*, by C–H scission", "doubts": ["Some of these results are doubtful; see the notes after them."], "sort": "scission of one of its C–H bonds", "lengths_at_its_top_Å": {"C–H, parting": 1.87}, "barrier_eV": {"r²SCAN+rVV10": 2.51, "rev-vdW-DF2": 2.59, "optB88-vdW": 2.54, "spread": "0.08 eV (3%)"}, "reaction_energy_eV": {"r²SCAN+rVV10": 0.27, "rev-vdW-DF2": 0.48, "optB88-vdW": 0.2, "spread": "0.28 eV (104%)"}, "vibrations": "estimated", "log10_prefactor_per_second_at_250_C": 11.7, "notes_on_the_results": {"doubts": ["Its saddle wasn't followed down to the reactants and the products.", "Its product has a HfC₁₁H₂₂N₃ with no bond to the face or the layer. Whether that would stay wasn't calculated."]}}, "log10_rate_of_the_fastest_reaction_per_site_per_second": {"r²SCAN+rVV10": [-22.7, -19.1, -16.6], "rev-vdW-DF2": [-24.9, -20.9, -18.1], "optB88-vdW": [-20.7, -17.5, -15.2], "spread": [4.2, 3.4, 2.9]}}, "SiO₂": "It wasn't calculated, since this layer isn't shown to stay at any of these temperatures, by any of the methods."}, "precursor_on_a_layer_with_one_molecule_missing": {"W(110)": {"note": "These take the layer as given, though r²SCAN+rVV10 doesn't show it to stay at 150 or 250 or 350 °C.", "cell": "1.48 nm², with 156 atoms in the slab and its layer, 2×2 k-points and a cutoff of 540 eV", "not_searched": ["The clean face's reaction HfCp(NMe₂)₃ → Hf(NMe₂)₃* + C₅H₅* wasn't searched here."], "whole_molecule": {"held_by": "no bond or hydrogen bond, going by distances", "shortest_distances_Å": {"its H to an inhibitor's C": 2.7}, "height_of_its_Hf_above_the_undisturbed_layer's_highest_heavy_atom_Å": 3.4, "bader_charge_of_the_bound_molecule_e": 0.01, "binding_energy_eV": {"r²SCAN+rVV10": -0.8, "rev-vdW-DF2": -0.69, "optB88-vdW": -0.99, "spread": "0.30 eV (38%)"}, "vibrations": "estimated", "desorption": {"log10_prefactor_per_second_at_250_C": 19.1, "log10_rate_constant_per_second": {"r²SCAN+rVV10": [10.9, 12.5, "at once"], "rev-vdW-DF2": [12.2, "at once", "at once"], "optB88-vdW": [8.6, 10.6, 12.0], "spread": [3.6, null, null]}}}, "fastest_reaction_by_r²SCAN+rVV10_at_250_C": {"equation": "HfCp(NMe₂)₃ → C₁₁H₂₂HfN₃* + H*, by C–H scission", "doubts": ["Some of these results are doubtful; see the notes after them."], "sort": "scission of one of its C–H bonds", "lengths_at_its_top_Å": {"C–H, parting": 1.76}, "reaction_energy_eV": {"rev-vdW-DF2": 0.65, "optB88-vdW": 0.39}, "vibrations": "estimated", "log10_prefactor_per_second_at_250_C": 10.7, "notes_on_the_results": {"doubts": ["Its product has a HfC₁₁H₂₂N₃ with no bond to the face or the layer. Whether that would stay wasn't calculated.", "The search met a form of the layer that lies 0.21 eV below the one that it was given, and its energies count from that.", "The search moved inhibitors by up to 1.5 Å across the face, and the energies include that. No barrier to those moves was calculated, so the layer may block more than this shows."]}}, "other_reactions": [{"equation": "HfCp(NMe₂)₃ → Hf(C₅H₅)(NMe₂)₂* + NMe₂*", "doubts": ["Its way in between the inhibitors wasn't followed all the way from the gas, and may have a higher point.", "Some of these results are doubtful; see the notes after them."], "r²SCAN+rVV10": {"reaction_energy_eV": 1.15}, "notes_on_the_results": {"doubts": ["Its saddle wasn't followed down to the reactants and the products.", "Its product has a HfC₉H₁₇N₂ with no bond to the face or the layer. Whether that would stay wasn't calculated.", "The search met a form of the layer that lies 0.21 eV below the one that it was given, and its energies count from that."]}}], "notes_on_the_results": {"doubts": ["The search met a form of the layer that lies 0.21 eV below the one that it was given, and its energies count from that."]}}, "SiO₂": "It wasn't calculated, since this layer isn't shown to stay at any of these temperatures, by any of the methods."}, "comparison": {"about": "These are calculated steps on ideal slabs, and no forecast of whether or where a film grows, even where the methods agree. A rule that we built on such steps called 22 of 50 published cases of selective deposition rightly (44%), where always saying “no selectivity” gets 25. What follows comes from the same states as the rates above. The precursor's uptake is how often an empty site gains it for at least a second. Where the bound molecule stays that long, every collision is assumed to count, less any that a calculated saddle before that state turns back. Otherwise it's the collisions times the chance of its likeliest reaction that leaves its central atom there. It has a range where a product can fall back or carry that atom off, or where the whole molecule, if it ignored its neighbours, would fill most sites but leaves within a second, as the further step that uses that state up takes a second or no time. Where r²SCAN+rVV10 has a by-product leave within that second, its calculated exit is the further step, and gives no range. By our own criterion the inhibitor stays where a lone molecule takes the layer's form within 100 s at 100 Pa, and then can't return to the gas within a second. A form that loses an H to a metal, or an acidic one to a bare metallic nitride's N or a metal's adsorbed O (whose hop to the metal is assumed), stays instead unless it's over 0.2 eV uphill in free energy, with that H adsorbed or gone as H₂ at 0.1 Pa, and always where we lack the H's energy. The layer is then taken to be complete, unless heat removes one of its molecules, or takes one over the top of a scission on a metal (other than a β hydrogen's), within a second, which may only thin it, and the precursor then has no rate. Nor has it where a form that wouldn't last crosses such a top, or loses one of two fragments other than H, sooner than it returns to the gas. Otherwise, where no form stays the surface is taken to be clean, though a few molecules may still break there, and where only another form does, whose layer wasn't calculated, the precursor has no rate. A layer is full by our own cut-off on what a further molecule gains, and a missing molecule's site is as it was before the inhibitor came. Further bonds, cross-links and reactions of a molecule's leftover ligands are left out, and only a few sorts of loss were searched. A form that has given off a by-product is assumed not to return, though on a hydroxylated oxide it might, by taking a neighbouring OH's proton.", "the_inhibitor's_fate": {"W(110)": {"r²SCAN+rVV10": ["thins or decomposes", "thins or decomposes", "thins or decomposes"], "rev-vdW-DF2": ["thins or decomposes", "thins or decomposes", "thins or decomposes"], "optB88-vdW": ["thins or decomposes", "thins or decomposes", "thins or decomposes"]}, "SiO₂": {"r²SCAN+rVV10": ["reacts too slowly to stay", "reacts too slowly to stay", "reacts too slowly to stay"], "rev-vdW-DF2": ["reacts too slowly to stay", "reacts too slowly to stay", "reacts too slowly to stay"], "optB88-vdW": ["reacts too slowly to stay", "reacts too slowly to stay", "reacts too slowly to stay"], "HSE06-D3(BJ)": ["reacts too slowly to stay", "reacts too slowly to stay", "reacts too slowly to stay"], "ωB97M-V": ["reacts too slowly to stay", "reacts too slowly to stay", "reacts too slowly to stay"]}}, "log10_of_the_precursor's_uptake_on_W(110)_over_that_on_SiO₂": {"without the inhibitor": {"r²SCAN+rVV10": [0.0, 0.0, 0.0], "rev-vdW-DF2": [0.0, 0.0, 0.0], "optB88-vdW": [0.0, 0.0, 0.0], "spread": [0.0, 0.0, 0.0]}}, "at_250_C": {"the inhibitor": "By r²SCAN+rVV10, on W(110) the inhibitor thins or decomposes, and on SiO₂ it reacts too slowly to stay. On W(110) heat breaks up a better-held molecule of the layer in very roughly 10^-6 s (C₂H₅O* → C₂H₅* + O*, -1.4 eV), though its fragments may rejoin. What that leaves can differ from the calculated gap. On W(110) H₂O removes a better-held molecule of the layer in about 10^-6 s (C₂H₅O* + H₂O → EtOH + OH*, -0.5 eV), which may only thin it, as it's crowded. What that leaves can differ from the calculated gap. On SiO₂ the inhibitor would react in about 10^2.5 s, so a longer dose or a slightly lower barrier would leave some of it.", "without the inhibitor": "By r²SCAN+rVV10, on W(110) the precursor binds by 4.5 eV and stays, and is assumed to be taken up at every collision, which is an upper limit, as any barrier on its way in is left out. On W(110) its bound state already has a bond far longer than in the gas, and so is partly reacted. On SiO₂ the precursor is taken up by reacting (O–H* + HfCp(NMe₂)₃ → O–Hf(C₅H₅)(NMe₂)₂* + HNMe₂), at about 10^4 s⁻¹. Its calculated uptake is within tenfold on the two by all 3 methods. It's over 1 s⁻¹ on both by all 3 methods."}}, "run_times": {"about": "Measured hours of all the calculations that this pair draws on, most of which other records share. A card is a GPU.", "programs": ["dft", "dft", "PET-MAD-S 1.6.0", "dft-python", "simple-dftd3 1.7"], "r²SCAN+rVV10": {"core_hours": 2377.0, "card_hours": 0.39}, "rev-vdW-DF2": {"core_hours": 185.16}, "optB88-vdW": {"core_hours": 202.93}, "HSE06-D3(BJ)": {"core_hours": 2.8, "card_hours": 0.19}, "ωB97M-V": {"core_hours": 17.38, "card_hours": 0.37}, "searches, and other runs": {"core_hours": 834.63, "card_hours": 0.29}}}